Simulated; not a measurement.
{"formula": "Ca6Bi2AsP", "space_group": "P2_1/c", "property": "point defect", "of": {"defect": "As vacancy"}, "method": {"name": "r²SCAN+rVV10 supercell at one k-point, searched from several starting structures in PBEsol, corrected for its size, and set against HSE06's band edges", "program": "VASP 6.6.1, with our DFT code for the band edges and the permittivity, and pydefect 0.10.1 for the correction", "known_error": "Seven anion vacancies' levels were 0.6 eV from measured ones on average; formation energies were 0.5 eV off for Schottky and Frenkel pairs, nearly all in halides, and a like calculation of neutral oxygen vacancies was 0.8 eV off."}, "notes": ["Charges from +3 to −1 were calculated, in a supercell of 60 atoms whose images lie 10.9 Å apart. There, at one mean-value k-point, away from Γ, VASP relaxed eleven defect structures with PBEsol, and then, with r²SCAN+rVV10, the best at each charge that the defect held. A relaxation stops, often at its first step in the second functional, once it is predicted to gain under 4 meV more in the first or 8 meV in the second, and that gain is counted. One that runs out of steps may have up to 50 meV left. The size correction (after Kumagai and Oba) uses a static permittivity of 17 to 25 by axis.", "The remaining notes are on the crystal's structure and ground state.", "Without spin–orbit coupling, the gap in r²SCAN+rVV10 of a compound of Pb, Bi or Po can be far wider than the real one, as it is in PbTe and Bi₂Te₃.", "With spin–orbit coupling a gap in r²SCAN+rVV10 is usually too narrow, so it needn't be nearer the real one than the gap without."], "caution": "Some of these results are doubtful; see the notes after them.", "structure": {"cell": {"a": 7.514, "b": 7.875, "c": 13.065, "beta": 125.12}, "sites": [["Ca", "4e", 0.1447, 0.0444, 0.2525], ["Ca", "4e", 0.2504, 0.6944, 0.054], ["Ca", "4e", 0.3635, 0.1993, 0.0547], ["Bi", "4e", 0.2678, 0.0653, 0.7499], ["As", "2a", 0, 0, 0], ["P", "2d", 0.5, 0, 0.5]], "relaxed_in": "r²SCAN+rVV10", "starting_structure": "a calculated one from the Alexandria database"}, "values": {"host_band_gap_eV": 1.37, "stable_charges": [2, 1, 0], "transition_levels": [{"charges": "+2/+1", "above_valence_band_eV": 0.68, "below_conduction_band_eV": 0.69}, {"charges": "+1/0", "above_valence_band_eV": 1.36, "below_conduction_band_eV": 0.01, "kind": "shallow donor"}], "formation_energy_with_fermi_level_at_valence_band_top_eV": {"+3": 0.22, "+2": 0.11, "+1": 0.79, "0": 2.15}, "formation_energy_with_fermi_level_in_mid_gap_eV": 1.48, "growth_for_these_energies": {"favours_the_defect": "most", "chemical_potentials_from_elements_at_0_K_eV": {"As": -1.76}, "in_equilibrium_with": ["the phases into which the crystal would decompose, in its place", "solid Ca₃As₂ from our own calculations", "solid Ca₃BiAs from Alexandria", "solid Ca₅Bi₂As (structure by analogy)"]}, "opposite_growth": {"chemical_potentials_from_elements_at_0_K_eV": {"As": -1.33}, "in_equilibrium_with": ["the phases into which the crystal would decompose, in its place", "solid Ca₃BiAs from Alexandria", "solid Ca₄As₃ from the Materials Project", "solid Ca₅Bi₄ from our own calculations"], "adds_to_formation_energy_eV": 0.43}, "unpaired_electrons": {"+2": 1, "+1": 0}, "capture_of_a_carrier": {"charge_before": 2, "captures": "electron", "zero_phonon_line_eV": 0.69, "relaxation_energy_eV": 0.31, "mean_phonon_energy_meV": 21, "huang_rhys_factor": 14.6, "classical_barrier_to_nonradiative_capture_eV": 0.12, "emission_peak_if_radiative_eV": 0.38, "emission_width_at_300_K_eV": 0.3}}, "ground_state": {"method": "r²SCAN+rVV10", "program": "our DFT code", "energy_above_hull_meV_per_atom": 6, "magnetic_order": "none"}, "notes_on_the_results": {"notes": ["Aligned by the mean electrostatic potential, HSE06's valence-band top lies 0.14 eV below r²SCAN+rVV10's, and its conduction-band bottom 0.06 eV below r²SCAN+rVV10's, whose gap is 1.28 eV with the supercell's settings. These values leave out spin–orbit coupling, which narrows the ground state's gap by 0.28 eV. Unless it is said below, a deep level stays put while those edges move, so its depth changes by that edge's shift.", "The level (+1/0) is shallow: no deeper state of its electron was found by a search that began in PBEsol, and a hydrogen-like model with a calculated band mass of 0.26 free-electron masses binds it by under 0.01 eV.", "At a charge of +2, with one unpaired electron, its 6 nearest Ca (at first 2.84 to 2.88 Å away) move by under 0.05 Å on average. At a charge of +1, its 6 nearest Ca (at first 2.84 to 2.88 Å away) move about 0.05 Å inwards.", "These energies put the crystal 6 meV per atom above its competing phases of other formulas, which is within the functional's error, so it is taken as level with them, which narrows the chemical potentials' range or fixes them.", "At a charge of +2 the defect can capture an electron from the conduction-band bottom, which frees 0.69 eV. The atoms then move, by 7.2 amu^½ Å in mass-weighted distance, and give 0.31 eV to phonons, so the emission peaks at 0.38 eV. Of that relaxation, 0.10 eV is the correction for the cell's size, mostly for the ions' polarisation beyond it. The motion and its forces are only those within the cell. By the forces that set off that motion, the phonons' mean energy is 21 meV, and so the Huang–Rhys factor is 15. That makes the band 0.19 eV wide at half its height in the cold, and 0.30 eV at 300 K. The two states' parabolas cross 0.12 eV up, which is the classical barrier to capture without light. Any error in HSE06's gap passes into these energies. Stiff modes rule the phonons' mean energy, so the Huang–Rhys factor is a lower bound. In our tests in GaN, this method's emission peaks were 0.15 to 0.9 eV too low.", "No search was made for a distortion that traps its electron on the host's atoms, and one so light is taken to stay free.", "With the Fermi level at the valence-band top, the formation energy is 4.03 eV at a charge of −1. By these runs that charge is never stable, and in a larger cell the defect may not keep it."]}, "run_times": {"this_property": ["Our DFT code, r²SCAN single point (20 atoms, 18 k-points): 19 s on 4 vCPUs (AMD EPYC).", "Our DFT code, r²SCAN single point (20 atoms, 72 k-points): 20 s on 16 vCPUs (AMD EPYC).", "Our DFT code, r²SCAN single point with band energies (20 atoms, 18 k-points, bands at 53 k-points): 23 s on 16 vCPUs (AMD EPYC).", "Our DFT code, r²SCAN single point with band energies (20 atoms, 18 k-points, bands at 5 k-points): 26 s on 4 vCPUs (AMD EPYC).", "Our DFT code, HSE06 single point (20 atoms, 24 k-points): 3.4 min on 32 vCPUs (Intel Xeon).", "Our DFT code, r²SCAN single point with band energies (20 atoms, 36 k-points, bands at 4 k-points): 7 s on 16 vCPUs (AMD EPYC).", "Our DFT code, r²SCAN DFPT Γ-point phonons, permittivity and Born charges with their ground state (20 atoms, 36 k-points, further k-points of its own for the field's response): 4.8 min on 16 vCPUs (Intel Xeon).", "pydefect, finite-size charge corrections, 14 runs: 2 to 3 s each on 4 vCPUs (AMD EPYC), summing to 29 s.", "Its runs, timed or not, include those on the perfect crystal, and any on an element, but not those behind its hull of competing phases."]}}